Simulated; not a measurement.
{"formula": "Fe2Zn", "space_group": "Cmcm", "property": "plasma frequency and Fermi velocity", "method": {"name": "r²SCAN", "program": "The DFT code and BoltzTraP2 26.3.1", "known_error": "In our tests on 28 metals, its plasma frequencies missed the measured ones by 13% in the median and were mostly too high, most of all in the magnets Fe and FeSn, at 1.7 and 2.6 times the measured."}, "notes": ["BoltzTraP2 interpolated the bands from 3069 irreducible k-points. The sums over the Fermi surface are at 300 K, without spin–orbit coupling. The plasma frequency is Drude's, unscreened. All electrons are taken to have one mean free path λ, which isn't calculated. Correlations that make electrons heavier are left out.", "These are the figures of the magnetic order that is given, and can change much with that order.", "The remaining notes are on the crystal's structure and ground state.", "r²SCAN puts the magnetic metals Cr, Fe and Co too low in energy beside many of their compounds, so one that has been made can seem unstable, most of all where that element is among its competing phases.", "r²SCAN can give a metal moments that are too large, or that the real one lacks, and can choose the wrong order."], "values": {"plasma_frequency_eV": 5.97, "rms_fermi_velocity_1e5_m_per_s": 6.37, "resistivity_times_mean_free_path_1e-16_ohm_m2": 10.3, "lowest_plasma_frequency_eV": 5.64, "highest_plasma_frequency_eV": 6.33, "resistivity_times_mean_free_path_along_best_axis_1e-16_ohm_m2": 8.12, "resistivity_times_mean_free_path_along_worst_axis_1e-16_ohm_m2": 12.4, "spin_polarisation_of_current_percent": 75}, "structure": {"cell": {"a": 4.016, "b": 9.111, "c": 3.981}, "sites": [["Fe", "4c", 0, 0.0914, 0.25], ["Fe", "4c", 0, 0.7516, 0.25], ["Zn", "4c", 0, 0.4163, 0.25]], "relaxed_in": "r²SCAN", "starting_structure": "a calculated one from the Alexandria database"}, "ground_state": {"method": "r²SCAN", "program": "dft", "energy_above_hull_meV_per_atom": 42, "magnetic_order": "ferromagnetic"}, "notes_on_the_results": {"notes": ["The plasma frequency is 6.33 eV along c, 5.91 along a and 5.64 along b, with a root mean square of 5.97.", "The resistivity times λ is 8.12 × 10⁻¹⁶ Ω m² along c, 11.5 along a and 12.4 along b, with a harmonic mean of 10.3.", "The mean plasma frequency is 5.58 eV for the majority spin and 2.12 eV for the minority spin, which add in squares. In these sums the two spins have 0.17 and 0.23 states per eV and atom, with root-mean-square velocities of 9.10 and 2.99 × 10⁵ m/s. With one relaxation time, the current's spin polarisation is 75%, in favour of the majority spin."]}, "run_times": {"this_property": ["r²SCAN single point with band energies, 12 runs (6 atoms, 1,152 k-points, spin-polarised): from 13 s (bands at 578 k-points) to 31 s (bands at 320 k-points) on 16 vCPUs, summing to 3.6 min.", "BoltzTraP2, band interpolation and Boltzmann transport, 4 runs (6 atoms, 10 bands): from 20 s (170 irreducible k-points) to 90 s (3,069 irreducible k-points) on 4 vCPUs (AMD EPYC), summing to 2.6 min.", "Together these used 69 vCPU-minutes."]}}